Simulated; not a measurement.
{"material": "monolayer GaS on TaN(100)", "family": "contacts to monolayer semiconductors", "design": {"channel": "GaS", "contact": "TaN", "face": null}, "system": "monolayer GaS on TaN(100)", "channel": "GaS", "contact": "TaN", "contact_structure": "rock salt", "contact_face": "(100)", "method": "One unstrained sheet on a slab of the contact, relaxed in r²SCAN+rVV10 by our DFT code, with 0.1 eV of Gaussian smearing, from a structure that the learned potential PET-MAD had chosen and relaxed. The free sheet's HSE06 band edges, with spin–orbit shifts from r²SCAN in VASP, are placed by the electrostatic potential at the sheet's innermost atoms. The values are the cells' weighted mean.", "check_against_measurements": {"summary": "Against published spectra of 18 monolayers on clean conductors (such as those of Bruix et al.), hole barriers were 0.20 eV off (root mean square, and 0.64 at worst), and the change from one channel to another 0.13 eV off, while three monolayer transistors' electron barriers (Xing et al. and Liu et al.) were 0.16 to 0.63 eV under the calculated ones. The change from one contact to another is much less sure: in those spectra it was 0.23 eV off, no better than predicting no change (0.20), and in devices, mostly of thicker flakes that were calculated as one sheet, it was 0.34 eV off against 0.42, a gain that rests on one laboratory's series, with only 5 of 14 large calculated changes measured at half their size or more. One more measured contact gave no result, as its relaxation didn't settle. A later comparison, with one spectrum each of MoSSe, WSSe, PtTe₂, phosphorene, arsenene and PbI₂ (such as that of Sakano et al.), was worse: their hole barriers were 0.38 eV off (0.73 for phosphorene), and a change of channel 0.41 eV, against 0.73 for predicting none. Beyond those, only the dichalcogenides of Mo and W, PtSe₂, InSe and GaSe were compared. The other properties, the metallic compounds and most of the other contacts weren't.", "properties": {"electron barrier": {"bar": "missed, with an error of 0.23 eV in a change of contact in spectra, against 0.20 for predicting no change, though it met the bar in devices and, over all the spectra, for a change of channel", "least_change_taken_as_resolved": "0.45 eV"}, "hole barrier": {"bar": "missed, with an error of 0.23 eV in a change of contact in spectra, against 0.20 for predicting no change, though it met the bar in devices and, over all the spectra, for a change of channel", "least_change_taken_as_resolved": "0.45 eV"}}, "failed": {"a barrier's change between two contacts, against spectra": "an error in a change of 0.23 eV, against a bar of 0.40 and 0.20 for predicting no change, though it beat that against devices"}}, "limits": "This is an ideal, clean and static contact to an undoped sheet, unlike a metal that is evaporated straight onto one. The free sheet's edges are moved rigidly, which leaves out the contact's screening of the gap and the mixing of their states. Barriers read from transistors can be far lower. Only pure Fe, Co and Ni have spin, and no charge density wave is looked for, though a contact's free top layer can relax into one. The sheet can shift one thin slab's work function by up to about 0.3 eV.", "caution": "Some of these results are doubtful; see the notes after them.", "definitions": "The electron barrier is the sheet's conduction edge less the Fermi level, and the hole barrier the Fermi level less its valence edge. The spacing is between the two facing planes of atoms. The work of separation parts the two without letting either relax.", "free_sheet": {"structure": "GaSe type", "lattice_A": [3.576, 3.576], "ionisation_energy_eV": 6.808, "electron_affinity_eV": 3.534}, "values": {"electron_barrier_eV": 0.717, "hole_barrier_eV": 2.557, "work_function_of_slab_underside_eV": 3.096, "vacuum_level_change_on_adding_sheet_eV": 1.177, "rigid_work_of_separation_J_per_m2": 2.028, "spacing_between_outer_planes_A": 2.554}, "cells": [{"contact_thickness": "4 planes", "contact_strains": [0.0087, -0.0017], "area_A2": 77.52, "weight": 0.5, "values": {"electron_barrier_eV": 0.681, "hole_barrier_eV": 2.594, "work_function_of_slab_underside_eV": 3.089, "vacuum_level_change_on_adding_sheet_eV": 1.145, "rigid_work_of_separation_J_per_m2": 1.899, "spacing_between_outer_planes_A": 2.537}, "largest_force_eV_per_A": 0.038, "structure_from_learned_potential": {"cell_A": [[0.0, 6.194, 0.0], [-12.516, -3.097, 0.0], [0.0, 0.0, 28.267]], "symbols": ["Ga", "Ga", "S", "S", "Ga", "Ga", "S", "S", "Ga", "Ga", "S", "S", "Ga", "Ga", "S", "S", "Ga", "Ga", "S", "S", "Ga", "Ga", "S", "S", "Ga", "Ga", "S", "S", "Ta", "Ta", "Ta", "Ta", "Ta", "Ta", "Ta", "Ta", "N", "N", "N", "N", "N", "N", "N", "N", "Ta", "Ta", "Ta", "Ta", "Ta", "Ta", "Ta", "Ta", "N", "N", "N", "N", "N", "N", "N", "N", "Ta", "Ta", "Ta", "Ta", "Ta", "Ta", "Ta", "Ta", "N", "N", "N", "N", "N", "N", "N", "N", "Ta", "Ta", "Ta", "Ta", "Ta", "Ta", "Ta", "Ta", "N", "N", "N", "N", "N", "N", "N", "N"], "positions_A": [[-12.991, 4.152, 20.138], [-13.044, 4.147, 17.663], [-12.953, 6.2, 21.236], [-12.875, 6.187, 16.494], [-9.371, 4.159, 20.144], [-9.365, 4.152, 17.675], [-9.374, 6.196, 21.267], [-9.381, 6.193, 16.492], [-11.152, 7.2, 20.157], [-11.144, 7.201, 17.7], [-11.176, 9.3, 21.167], [-11.223, 9.282, 16.662], [-5.761, 4.15, 20.137], [-5.705, 4.148, 17.662], [-5.802, 6.201, 21.231], [-5.884, 6.187, 16.493], [-7.601, 7.205, 20.151], [-7.614, 7.207, 17.69], [-7.572, 9.299, 21.173], [-7.51, 9.283, 16.64], [-2.196, 4.136, 20.124], [-2.157, 4.138, 17.645], [-2.249, 6.198, 21.198], [-2.351, 6.185, 16.506], [-4.04, 7.233, 20.122], [-4.085, 7.235, 17.642], [-3.989, 9.294, 21.198], [-3.886, 9.282, 16.504], [0.102, -0.043, 13.736], [-2.962, -0.027, 13.795], [-6.173, -0.016, 13.808], [-9.395, -0.007, 13.812], [-0.088, 3.082, 13.81], [-3.309, 3.072, 13.797], [-6.404, 3.06, 13.742], [-9.41, 3.01, 13.717], [-10.935, -1.567, 13.974], [-1.551, 1.547, 13.972], [-4.706, 1.498, 13.978], [-7.833, 1.482, 14.007], [-10.965, 1.485, 14.014], [-1.566, 4.588, 13.982], [-4.718, 4.642, 13.973], [-7.865, -1.56, 13.97], [-10.951, 1.548, 11.791], [-1.564, 4.645, 11.791], [-4.693, 4.645, 11.791], [-7.822, -1.548, 11.791], [-10.951, -1.548, 11.791], [-1.564, 1.548, 11.791], [-4.693, 1.548, 11.791], [-7.822, 1.548, 11.791], [-9.387, 3.097, 11.529], [0.0, 0.0, 11.529], [-3.129, 0.0, 11.529], [-6.258, 0.0, 11.529], [-9.387, 0.0, 11.529], [0.0, 3.097, 11.529], [-3.129, 3.097, 11.529], [-6.258, 3.097, 11.529], [-9.387, 0.0, 9.284], [0.0, 3.097, 9.284], [-3.129, 3.097, 9.284], [-6.258, 3.097, 9.284], [-9.387, 3.097, 9.284], [0.0, 0.0, 9.284], [-3.129, 0.0, 9.284], [-6.258, 0.0, 9.284], [-7.822, 1.548, 9.536], [-10.951, 1.548, 9.536], [-1.564, 4.645, 9.536], [-4.693, 4.645, 9.536], [-7.822, -1.548, 9.536], [-10.951, -1.548, 9.536], [-1.564, 1.548, 9.536], [-4.693, 1.548, 9.536], [-7.822, -1.548, 7.353], [-10.951, -1.548, 7.353], [-1.564, 1.548, 7.353], [-4.693, 1.548, 7.353], [-7.822, 1.548, 7.353], [-10.951, 1.548, 7.353], [-1.564, 4.645, 7.353], [-4.693, 4.645, 7.353], [-6.258, 0.0, 7.0], [-9.387, 0.0, 7.0], [0.0, 3.097, 7.0], [-3.129, 3.097, 7.0], [-6.258, 3.097, 7.0], [-9.387, 3.097, 7.0], [0.0, 0.0, 7.0], [-3.129, 0.0, 7.0]]}, "structure_after_dft": {"cell_A": [[0.0, 6.194, 0.0], [-12.516, -3.097, 0.0], [0.0, 0.0, 28.267]], "symbols": ["Ga", "Ga", "S", "S", "Ga", "Ga", "S", "S", "Ga", "Ga", "S", "S", "Ga", "Ga", "S", "S", "Ga", "Ga", "S", "S", "Ga", "Ga", "S", "S", "Ga", "Ga", "S", "S", "Ta", "Ta", "Ta", "Ta", "Ta", "Ta", "Ta", "Ta", "N", "N", "N", "N", "N", "N", "N", "N", "Ta", "Ta", "Ta", "Ta", "Ta", "Ta", "Ta", "Ta", "N", "N", "N", "N", "N", "N", "N", "N", "Ta", "Ta", "Ta", "Ta", "Ta", "Ta", "Ta", "Ta", "N", "N", "N", "N", "N", "N", "N", "N", "Ta", "Ta", "Ta", "Ta", "Ta", "Ta", "Ta", "Ta", "N", "N", "N", "N", "N", "N", "N", "N"], "positions_A": [[-13.014, 4.201, 20.026], [-13.147, 4.22, 17.59], [-12.961, 6.244, 21.117], [-12.86, 6.234, 16.518], [-9.4, 4.272, 19.908], [-9.402, 3.484, 17.562], [-9.399, 6.284, 21.14], [-9.403, 5.872, 16.489], [-11.16, 7.262, 19.993], [-10.897, 7.302, 17.578], [-11.199, 9.36, 21.002], [-11.622, 9.247, 16.413], [-5.787, 4.201, 20.019], [-5.659, 4.22, 17.584], [-5.839, 6.244, 21.114], [-5.943, 6.236, 16.515], [-7.638, 7.262, 19.989], [-7.91, 7.308, 17.575], [-7.6, 9.36, 20.999], [-7.184, 9.248, 16.405], [-2.196, 4.187, 20.048], [-2.093, 4.196, 17.612], [-2.28, 6.255, 21.087], [-2.47, 6.236, 16.531], [-4.087, 7.283, 20.046], [-4.195, 7.293, 17.61], [-4.005, 9.352, 21.083], [-3.816, 9.334, 16.531], [0.166, -0.076, 13.869], [-2.984, 0.044, 13.857], [-6.15, 0.025, 13.87], [-9.408, -0.12, 13.885], [-0.122, 3.112, 13.869], [-3.29, 3.14, 13.855], [-6.446, 3.012, 13.864], [-9.407, 2.913, 13.778], [-10.939, -1.6, 14.013], [-1.526, 1.555, 14.026], [-4.69, 1.555, 14.063], [-7.87, 1.384, 14.079], [-10.941, 1.389, 14.086], [-1.579, 4.649, 14.061], [-4.751, 4.651, 14.02], [-7.862, -1.6, 13.996], [-10.951, 1.548, 11.873], [-1.564, 4.645, 11.873], [-4.693, 4.645, 11.873], [-7.822, -1.548, 11.873], [-10.951, -1.548, 11.873], [-1.564, 1.548, 11.873], [-4.693, 1.548, 11.873], [-7.822, 1.548, 11.873], [-9.387, 3.097, 11.612], [0.0, 0.0, 11.612], [-3.129, 0.0, 11.612], [-6.258, 0.0, 11.612], [-9.387, 0.0, 11.612], [0.0, 3.097, 11.612], [-3.129, 3.097, 11.612], [-6.258, 3.097, 11.612], [-9.387, 0.0, 9.361], [0.0, 3.097, 9.361], [-3.129, 3.097, 9.361], [-6.258, 3.097, 9.361], [-9.387, 3.097, 9.361], [0.0, 0.0, 9.361], [-3.129, 0.0, 9.361], [-6.258, 0.0, 9.361], [-7.822, 1.548, 9.582], [-10.951, 1.548, 9.582], [-1.564, 4.645, 9.582], [-4.693, 4.645, 9.582], [-7.822, -1.548, 9.582], [-10.951, -1.548, 9.582], [-1.564, 1.548, 9.582], [-4.693, 1.548, 9.582], [-7.822, -1.548, 7.446], [-10.951, -1.548, 7.446], [-1.564, 1.548, 7.446], [-4.693, 1.548, 7.446], [-7.822, 1.548, 7.446], [-10.951, 1.548, 7.446], [-1.564, 4.645, 7.446], [-4.693, 4.645, 7.446], [-6.258, 0.0, 7.058], [-9.387, 0.0, 7.058], [0.0, 3.097, 7.058], [-3.129, 3.097, 7.058], [-6.258, 3.097, 7.058], [-9.387, 3.097, 7.058], [0.0, 0.0, 7.058], [-3.129, 0.0, 7.058]]}}, {"contact_thickness": "5 planes", "contact_strains": [0.0087, -0.0017], "area_A2": 77.52, "weight": 0.5, "values": {"electron_barrier_eV": 0.753, "hole_barrier_eV": 2.521, "work_function_of_slab_underside_eV": 3.104, "vacuum_level_change_on_adding_sheet_eV": 1.209, "rigid_work_of_separation_J_per_m2": 2.158, "spacing_between_outer_planes_A": 2.571}, "largest_force_eV_per_A": 0.05, "structure_from_learned_potential": {"cell_A": [[0.0, 6.194, 0.0], [-12.516, -3.097, 0.0], [0.0, 0.0, 30.455]], "symbols": ["Ga", "Ga", "S", "S", "Ga", "Ga", "S", "S", "Ga", "Ga", "S", "S", "Ga", "Ga", "S", "S", "Ga", "Ga", "S", "S", "Ga", "Ga", "S", "S", "Ga", "Ga", "S", "S", "Ta", "Ta", "Ta", "Ta", "Ta", "Ta", "Ta", "Ta", "N", "N", "N", "N", "N", "N", "N", "N", "Ta", "Ta", "Ta", "Ta", "Ta", "Ta", "Ta", "Ta", "N", "N", "N", "N", "N", "N", "N", "N", "Ta", "Ta", "Ta", "Ta", "Ta", "Ta", "Ta", "Ta", "N", "N", "N", "N", "N", "N", "N", "N", "Ta", "Ta", "Ta", "Ta", "Ta", "Ta", "Ta", "Ta", "N", "N", "N", "N", "N", "N", "N", "N", "Ta", "Ta", "Ta", "Ta", "Ta", "Ta", "Ta", "Ta", "N", "N", "N", "N", "N", "N", "N", "N"], "positions_A": [[-22.217, 1.093, 22.352], [-22.26, 1.087, 19.865], [-22.19, 3.141, 23.452], [-22.135, 3.141, 18.689], [-18.585, 1.094, 22.349], [-18.555, 1.086, 19.862], [-18.604, 3.14, 23.455], [-18.641, 3.144, 18.686], [-20.395, 4.147, 22.371], [-20.393, 4.16, 19.914], [-20.399, 6.248, 23.376], [-20.414, 6.232, 18.852], [-15.006, 1.084, 22.358], [-14.944, 1.066, 19.875], [-15.046, 3.144, 23.434], [-15.121, 3.106, 18.696], [-16.835, 4.166, 22.348], [-16.847, 4.167, 19.865], [-16.807, 6.236, 23.408], [-16.699, 6.221, 18.732], [-11.441, 1.077, 22.348], [-11.419, 1.074, 19.863], [-11.476, 3.142, 23.418], [-11.584, 3.12, 18.703], [-13.272, 4.177, 22.351], [-13.322, 4.16, 19.866], [-13.23, 6.238, 23.427], [-13.137, 6.201, 18.697], [0.207, 0.014, 16.046], [-3.006, -0.074, 16.065], [-6.265, 0.074, 16.07], [-9.404, 0.07, 16.07], [-0.14, 3.032, 16.064], [-3.329, 3.118, 16.033], [-6.229, 3.025, 15.971], [-9.395, 3.033, 15.977], [-10.894, -1.5, 16.072], [-1.585, 1.506, 16.068], [-4.651, 1.477, 16.09], [-7.824, 1.573, 16.116], [-10.988, 1.482, 16.092], [-1.536, 4.61, 16.072], [-4.759, 4.695, 16.07], [-7.819, -1.575, 16.037], [-10.951, 1.548, 13.813], [-1.564, 4.645, 13.813], [-4.693, 4.645, 13.813], [-7.822, -1.548, 13.813], [-10.951, -1.548, 13.813], [-1.564, 1.548, 13.813], [-4.693, 1.548, 13.813], [-7.822, 1.548, 13.813], [-9.387, 3.097, 13.994], [0.0, 0.0, 13.994], [-3.129, 0.0, 13.994], [-6.258, 0.0, 13.994], [-9.387, 0.0, 13.994], [0.0, 3.097, 13.994], [-3.129, 3.097, 13.994], [-6.258, 3.097, 13.994], [-9.387, 0.0, 11.816], [0.0, 3.097, 11.816], [-3.129, 3.097, 11.816], [-6.258, 3.097, 11.816], [-9.387, 3.097, 11.816], [0.0, 0.0, 11.816], [-3.129, 0.0, 11.816], [-6.258, 0.0, 11.816], [-7.822, 1.548, 11.511], [-10.951, 1.548, 11.511], [-1.564, 4.645, 11.511], [-4.693, 4.645, 11.511], [-7.822, -1.548, 11.511], [-10.951, -1.548, 11.511], [-1.564, 1.548, 11.511], [-4.693, 1.548, 11.511], [-7.822, -1.548, 9.286], [-10.951, -1.548, 9.286], [-1.564, 1.548, 9.286], [-4.693, 1.548, 9.286], [-7.822, 1.548, 9.286], [-10.951, 1.548, 9.286], [-1.564, 4.645, 9.286], [-4.693, 4.645, 9.286], [-6.258, 0.0, 9.563], [-9.387, 0.0, 9.563], [0.0, 3.097, 9.563], [-3.129, 3.097, 9.563], [-6.258, 3.097, 9.563], [-9.387, 3.097, 9.563], [0.0, 0.0, 9.563], [-3.129, 0.0, 9.563], [-6.258, 3.097, 7.36], [-9.387, 3.097, 7.36], [0.0, 0.0, 7.36], [-3.129, 0.0, 7.36], [-6.258, 0.0, 7.36], [-9.387, 0.0, 7.36], [0.0, 3.097, 7.36], [-3.129, 3.097, 7.36], [-4.693, 4.645, 7.0], [-7.822, -1.548, 7.0], [-10.951, -1.548, 7.0], [-1.564, 1.548, 7.0], [-4.693, 1.548, 7.0], [-7.822, 1.548, 7.0], [-10.951, 1.548, 7.0], [-1.564, 4.645, 7.0]]}, "structure_after_dft": {"cell_A": [[0.0, 6.194, 0.0], [-12.516, -3.097, 0.0], [0.0, 0.0, 30.455]], "symbols": ["Ga", "Ga", "S", "S", "Ga", "Ga", "S", "S", "Ga", "Ga", "S", "S", "Ga", "Ga", "S", "S", "Ga", "Ga", "S", "S", "Ga", "Ga", "S", "S", "Ga", "Ga", "S", "S", "Ta", "Ta", "Ta", "Ta", "Ta", "Ta", "Ta", "Ta", "N", "N", "N", "N", "N", "N", "N", "N", "Ta", "Ta", "Ta", "Ta", "Ta", "Ta", "Ta", "Ta", "N", "N", "N", "N", "N", "N", "N", "N", "Ta", "Ta", "Ta", "Ta", "Ta", "Ta", "Ta", "Ta", "N", "N", "N", "N", "N", "N", "N", "N", "Ta", "Ta", "Ta", "Ta", "Ta", "Ta", "Ta", "Ta", "N", "N", "N", "N", "N", "N", "N", "N", "Ta", "Ta", "Ta", "Ta", "Ta", "Ta", "Ta", "Ta", "N", "N", "N", "N", "N", "N", "N", "N"], "positions_A": [[-22.341, 1.197, 22.241], [-22.505, 1.221, 19.802], [-22.307, 3.241, 23.343], [-22.2, 3.241, 18.75], [-18.703, 1.286, 22.166], [-18.74, 0.592, 19.786], [-18.748, 3.288, 23.405], [-18.763, 2.89, 18.731], [-20.514, 4.266, 22.23], [-20.099, 4.514, 19.844], [-20.527, 6.377, 23.238], [-21.062, 6.255, 18.516], [-15.133, 1.186, 22.3], [-15.026, 1.123, 19.865], [-15.184, 3.238, 23.38], [-15.269, 3.145, 18.728], [-16.987, 4.254, 22.273], [-17.127, 4.178, 19.834], [-16.936, 6.339, 23.286], [-16.593, 6.178, 18.658], [-11.543, 1.182, 22.272], [-11.447, 1.164, 19.836], [-11.606, 3.248, 23.32], [-11.853, 3.2, 18.742], [-13.426, 4.279, 22.313], [-13.556, 4.261, 19.883], [-13.338, 6.35, 23.344], [-13.189, 6.279, 18.733], [0.204, 0.009, 16.183], [-3.063, 0.128, 16.157], [-6.266, -0.133, 16.157], [-9.475, 0.156, 16.163], [-0.178, 3.143, 16.157], [-3.315, 3.071, 16.173], [-6.163, 3.046, 16.065], [-9.409, 3.022, 16.165], [-10.934, -1.486, 16.081], [-1.54, 1.56, 16.101], [-4.742, 1.446, 16.138], [-7.759, 1.503, 16.089], [-11.027, 1.508, 16.151], [-1.606, 4.689, 16.07], [-4.687, 4.689, 16.099], [-7.838, -1.546, 16.024], [-10.951, 1.548, 13.839], [-1.564, 4.645, 13.839], [-4.693, 4.645, 13.839], [-7.822, -1.548, 13.839], [-10.951, -1.548, 13.839], [-1.564, 1.548, 13.839], [-4.693, 1.548, 13.839], [-7.822, 1.548, 13.839], [-9.387, 3.097, 14.052], [0.0, 0.0, 14.052], [-3.129, 0.0, 14.052], [-6.258, 0.0, 14.052], [-9.387, 0.0, 14.052], [0.0, 3.097, 14.052], [-3.129, 3.097, 14.052], [-6.258, 3.097, 14.052], [-9.387, 0.0, 11.862], [0.0, 3.097, 11.862], [-3.129, 3.097, 11.862], [-6.258, 3.097, 11.862], [-9.387, 3.097, 11.862], [0.0, 0.0, 11.862], [-3.129, 0.0, 11.862], [-6.258, 0.0, 11.862], [-7.822, 1.548, 11.543], [-10.951, 1.548, 11.543], [-1.564, 4.645, 11.543], [-4.693, 4.645, 11.543], [-7.822, -1.548, 11.543], [-10.951, -1.548, 11.543], [-1.564, 1.548, 11.543], [-4.693, 1.548, 11.543], [-7.822, -1.548, 9.329], [-10.951, -1.548, 9.329], [-1.564, 1.548, 9.329], [-4.693, 1.548, 9.329], [-7.822, 1.548, 9.329], [-10.951, 1.548, 9.329], [-1.564, 4.645, 9.329], [-4.693, 4.645, 9.329], [-6.258, 0.0, 9.577], [-9.387, 0.0, 9.577], [0.0, 3.097, 9.577], [-3.129, 3.097, 9.577], [-6.258, 3.097, 9.577], [-9.387, 3.097, 9.577], [0.0, 0.0, 9.577], [-3.129, 0.0, 9.577], [-6.258, 3.097, 7.419], [-9.387, 3.097, 7.419], [0.0, 0.0, 7.419], [-3.129, 0.0, 7.419], [-6.258, 0.0, 7.419], [-9.387, 0.0, 7.419], [0.0, 3.097, 7.419], [-3.129, 3.097, 7.419], [-4.693, 4.645, 7.026], [-7.822, -1.548, 7.026], [-10.951, -1.548, 7.026], [-1.564, 1.548, 7.026], [-4.693, 1.548, 7.026], [-7.822, 1.548, 7.026], [-10.951, 1.548, 7.026], [-1.564, 4.645, 7.026]]}}], "notes_on_the_results": {"notes": ["a bond in the sheet has changed by over 10%, so the barriers only say where the free sheet's edges would lie"]}, "run_times": ["starting structure from the learned potential PET-MAD, 2 runs (92 to 108 atoms): 62 to 79 s each on 16 vCPUs (AMD EPYC).", "r²SCAN+rVV10 relaxation in our DFT code (92 atoms): 1,381 s on 16 vCPUs (AMD EPYC).", "r²SCAN+rVV10 single point in our DFT code, 2 runs (92 to 108 atoms): 81 to 139 s each on 60 vCPUs (AMD EPYC).", "r²SCAN+rVV10 single points on the whole and its two parts in our DFT code (92 atoms): 214 s on 16 vCPUs (AMD EPYC).", "r²SCAN+rVV10 relaxation in our DFT code (108 atoms): 1,364 s on 60 vCPUs (AMD EPYC).", "r²SCAN+rVV10 single points on the whole and its two parts in our DFT code (108 atoms): 188 s on 60 vCPUs (AMD EPYC)."]}